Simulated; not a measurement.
{"formula": "YScO3", "space_group": "P6_3/mmc", "property": "thermal expansion", "method": {"name": "harmonic phonons by finite displacements in r²SCAN", "program": "Our DFT code for the forces and phonopy 4.13 for the interpolation, with our own scripts for the force constants and sums", "known_error": "In our tests of r²SCAN, 11 of 136 crystals with a measured structure had an imaginary mode, and in 7 crystals whose lowest mode was at 20i to 73i cm⁻¹, VASP's lay within 9 cm⁻¹ of it."}, "notes": ["Wavevectors q are in the reciprocal axes of the conventional cell.", "The remaining notes are on the crystal's structure and ground state.", "The gap in r²SCAN is typically 20 to 30% too narrow, by our tests."], "caution": "Some of these results are doubtful; see the notes after them.", "structure": {"cell": {"a": 3.566, "c": 12.27}, "sites": [["Y", "2a", 0, 0, 0], ["Sc", "2c", "1/3", "2/3", 0.25], ["O", "2b", 0, 0, 0.25], ["O", "4f", "1/3", "2/3", 0.0825]], "relaxed_in": "r²SCAN", "starting_structure": "a calculated one from the Materials Project"}, "values": {"mean_linear_expansion_at_300_K_1e-6_per_K": null}, "ground_state": {"method": "r²SCAN", "program": "our DFT code", "energy_above_hull_meV_per_atom": 37, "magnetic_order": "none"}, "notes_on_the_results": {"notes": ["No expansion was calculated, since the quasi-harmonic approximation needs every phonon to be real.", "There are imaginary modes at 2 of the 8 wavevectors that were calculated. The lowest calculated mode is 88i cm⁻¹ at q = (1/4, 1/4, 0). It has 68% of its kinetic energy on Y and 31% on O, and moves the atoms mostly along c. O moves furthest. So the crystal would distort at 0 K, unless zero-point motion prevents it. Heat can make such a structure stable, which harmonic phonons can't show.", "The remaining notes are on the crystal's structure and ground state.", "Another structure of this formula, one from the Materials Project in space group Pnma, lies 21 meV per atom below the crystal."]}, "run_times": {"this_property": ["Our DFT code, r²SCAN single point, 23 runs: from 10 s (10 atoms, 96 k-points) to 34 s (20 atoms, 48 k-points) on 4 vCPUs (AMD EPYC), summing to 9.3 min.", "Our DFT code, r²SCAN single point, 19 runs (40 atoms, 24 k-points): 11 to 30 s each on 16 vCPUs (AMD EPYC), summing to 6.6 min.", "Our DFT code, r²SCAN DFPT permittivity and Born charges with their ground state (10 atoms, 98 k-points, further k-points of its own for the field's response): 26 s on 4 vCPUs (AMD EPYC).", "phonopy, phonon spectrum and thermal properties from given force constants (10 atoms): 3 s on 4 vCPUs (Intel Xeon).", "phonopy, phonon density of states from given force constants (10 atoms): 2 s on 4 vCPUs (Intel Xeon).", "Together these used 2.4 vCPU-hours."]}}